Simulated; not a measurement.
{"formula": "CsAsP2Se7", "space_group": "C2", "property": "electric field gradients and quadrupole couplings", "method": {"name": "r²SCAN+rVV10", "program": "dft", "known_error": "In our tests on 74 crystals, 83 quadrupole couplings of various elements lay typically 10% from the measured ones, and within 25% four times in five, though small ones can be far off."}, "notes": ["The gradients are for atoms at rest. Vzz is the tensor's principal value of largest size. A coupling is the size of eQVzz/h, for the isotope's tabulated quadrupole moment Q (Stone, IAEA, INDC(NDS)-0833, 2021). A site's number counts its element's sites in the structure's order.", "The remaining notes are on the crystal's structure and ground state.", "The gap in r²SCAN+rVV10 is typically 20 to 30% too narrow, by our tests."], "caution": "Some of these results are doubtful; see the notes after them.", "structure": {"cell": {"a": 9.218, "b": 10.215, "c": 6.884, "beta": 98.53}, "sites": [["Cs", "2a", 0, 0, 0], ["As", "2b", 0, 0.5973, 0.5], ["P", "4c", 0.1963, 0.2436, 0.5844], ["Se", "2b", 0, 0.105, 0.5], ["Se", "4c", 0.1342, 0.4112, 0.7478], ["Se", "4c", 0.1581, 0.6225, 0.2068], ["Se", "4c", 0.1967, 0.7722, 0.6754]], "relaxed_in": "r²SCAN+rVV10", "starting_structure": "a calculated one from the Open Quantum Materials Database"}, "values": {"sites": {"Cs": {"Vzz_1e21_V_per_m2": 5.97, "asymmetry": 0.8, "isotope": "133Cs", "quadrupole_coupling_size_MHz": 0.496, "highest_NQR_line_MHz": 0.099}, "As": {"Vzz_1e21_V_per_m2": -1.4, "asymmetry": 0.55, "Vzz_axis": "at 52° to its shortest bond (to Se)", "isotope": "75As", "quadrupole_coupling_size_MHz": 10.5, "highest_NQR_line_MHz": 5.52}, "P": {"Vzz_1e21_V_per_m2": 2.58, "asymmetry": 0.37}, "Se1": {"Vzz_1e21_V_per_m2": -50.1, "asymmetry": 0.43}, "Se2": {"Vzz_1e21_V_per_m2": 43.0, "asymmetry": 0.67}, "Se3": {"Vzz_1e21_V_per_m2": 38.9, "asymmetry": 0.78}, "Se4": {"Vzz_1e21_V_per_m2": 40.8, "asymmetry": 0.83}}}, "ground_state": {"method": "r²SCAN+rVV10", "program": "dft", "energy_above_hull_meV_per_atom": 4, "magnetic_order": "none"}, "notes_on_the_results": {"notes": ["By Löwdin's projections, As's p orbital along the axis of Vzz holds 0.88 electrons, and the two across it 0.88 each on average. These counts move charge from anions to cations, so they compare only between sites with like neighbours, and to about 0.03 electron. In our tests an imbalance of under 0.2 electron followed the gradient poorly.", "Where the asymmetry is near 1, Vzz's sign and axis say little."]}, "run_times": {"this_property": ["r²SCAN+rVV10 single point with electric field gradients (11 atoms, 128 k-points): 22 s on 16 vCPUs (Intel Xeon).", "r²SCAN+rVV10 single point (11 atoms, 128 k-points): 39 s on 16 vCPUs (Intel Xeon).", "Together these used 16 vCPU-minutes."]}}